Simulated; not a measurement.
{"formula": "Rb2NaNpO4", "space_group": "P2/m", "property": "effective masses", "method": {"name": "r²SCAN without spin–orbit coupling or phonons, as the bare bands' conductivity masses, averaged over each edge's carriers at 300 K", "program": "The DFT code and BoltzTraP2 26.3.1"}, "notes": ["A carrier's mass is the harmonic mean over directions.", "The distance to the next band is the least at one k-point, among the states within 0.1 eV of the edge.", "A density-of-states mass is that of one band with both spins which would hold as many carriers.", "The moments are held in their order, which a real crystal may have lost at 300 K. Another order, even of nearly the same energy, can halve or double a heavy mass.", "Values are capped at 50 mₑ. A heavier mass is only rough, and the interpolation's noise can make it far too light.", "In reality an actinide's 5f bands are much changed by spin–orbit coupling and by correlation, which are left out, so the figures for any edge that is made of them are only a rough guide.", "Coordinates of k are in the reciprocal axes of the conventional cell.", "The remaining notes are on the crystal's structure and ground state.", "A partly filled 5f shell has several states in r²SCAN, and a calculation can end in one that is up to 0.1 eV per atom above the lowest, with another gap and another ranking of the magnetic orders.", "The ground state's moments on neptunium are the spins alone, without the orbital moments that spin–orbit coupling brings. The real moments on neptunium, and their order, may be quite different, or they may vanish.", "r²SCAN puts the filled 5f levels of neptunium too high and the empty ones too low, so the real gap may be much wider than r²SCAN's, as it was by 1.5 to 2 eV in our tests of three dioxides.", "With spin–orbit coupling a gap in r²SCAN is usually too narrow, so it needn't be nearer the real one than the gap without.", "r²SCAN can choose the wrong magnetic order, or give one to a crystal that really has none."], "caution": "Some of these results are doubtful; see the notes after them.", "structure": {"cell": {"a": 5.994, "b": 3.565, "c": 6.73, "beta": 107.53}, "sites": [["Rb", "1a", 0, 0, 0], ["Rb", "1e", 0.5, 0.5, 0], ["Na", "1f", 0, 0.5, 0.5], ["Np", "1g", 0.5, 0, 0.5], ["O", "2m", 0.2862, 0, 0.675], ["O", "2n", 0.2937, 0.5, 0.3175]], "relaxed_in": "r²SCAN", "starting_structure": "a calculated one from the Alexandria database"}, "values": {"electron_mass_mₑ": 11, "electron_masses_by_direction_mₑ": {"along b": 3.9, "at 5° from [101]": "over 50", "at 12° from [10−1]": "over 50"}, "electron_density_of_states_mass_mₑ": 16, "effective_density_of_conduction_states_at_300_K_per_cm3": 1.5e+21, "conduction_bottom_at": "near k = (0, 0.3, 0.04)", "distance_to_the_next_conduction_band_of_its_spin_eV": 0.04, "distance_to_the_conduction_bottom_of_the_other_spin_eV": 0.39, "hole_mass_mₑ": 19, "hole_masses_by_direction_mₑ": {"along b": 6.4, "along [101]": "over 50", "at 8° from [10−1]": "over 50"}, "hole_density_of_states_mass_mₑ": 14, "effective_density_of_valence_states_at_300_K_per_cm3": 1.3e+21, "valence_top_at": "zone-boundary point k = (0.5, 0, −0.5)", "distance_to_the_next_valence_band_of_its_spin_eV": 0.48, "distance_to_the_valence_top_of_the_other_spin_eV": 1.71}, "ground_state": {"method": "r²SCAN", "program": "dft", "energy_above_hull_meV_per_atom": 0, "magnetic_order": "ferromagnetic", "kind_of_order_is_decided_in_this_method": false}, "notes_on_the_results": {"notes": ["Electrons, whose edge lies at a point near k = (0, 0.3, 0.04): 3.89 mₑ along b, 110 at 5° from [101] and 190 at 12° from [10−1], with a harmonic mean of 11.0. Their density-of-states mass, that of one band with both spins which would hold as many carriers as all their valleys do, is 15.5 mₑ. At the edge's own wavevector, the next band of its spin lies 0.28 eV higher. Among the states within 0.1 eV of the edge, that vertical distance falls to about 0.04 eV. The other spin's edge lies about 0.39 eV higher.", "Holes, whose edge lies at the zone-boundary point k = (0.5, 0, −0.5): 6.42 mₑ along b, 420 along [101] and 1100 at 8° from [10−1], with a harmonic mean of 18.9. Their density-of-states mass, that of one band with both spins which would hold as many carriers as all their valleys do, is 14.1 mₑ. At the edge's own wavevector, the next band of its spin lies 0.62 eV lower. Among the states within 0.1 eV of the edge, that vertical distance falls to about 0.48 eV. The other spin's edge lies about 1.71 eV lower.", "HSE06 puts the conduction bottom at zone-boundary point k = (0.5, 0.5, 0), so the electrons' masses may differ from these.", "HSE06 puts the valence top at Γ, so the holes' masses may differ from these.", "The gap of these bands, 1.25 eV, is well under HSE06's, 3.30, so their edges may be other states than the real ones, or have other shapes.", "The remaining notes are on the crystal's structure and ground state.", "The magnetic order is undecided, since the lowest states are too close to rank with confidence."], "on_the_method": {"known_error": "We have no test on magnets or on bands as narrow as its electrons' and holes', whose masses depend strongly on the functional, and whose real carriers often hop as small polarons."}}, "run_times": {"this_property": ["r²SCAN single point with band energies, 6 runs (8 atoms, 288 k-points, spin-polarised): from 14 s (bands at 113 k-points) to 50 s (bands at 320 k-points) on 16 vCPUs, summing to 3.1 min.", "BoltzTraP2, band interpolation and Boltzmann transport (8 atoms, 7 bands, 466 irreducible k-points): 9 s on 4 vCPUs (AMD EPYC).", "Together these used 50 vCPU-minutes."]}}